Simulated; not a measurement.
{"formula": "GeSiAsP", "space_group": "P3m1", "property": "effective masses", "method": {"name": "r²SCAN+rVV10 without spin–orbit coupling or phonons, as the bare bands' conductivity masses, averaged over each edge's carriers at 300 K", "program": "The DFT code and BoltzTraP2 26.3.1"}, "notes": ["A carrier's mass is the harmonic mean over directions.", "The distance to the next band is the least at one k-point, among the states within 0.1 eV of the edge."], "caution": "Some of these results are doubtful; see the notes after them.", "values": {"electron_mass_mₑ": 0.36, "electron_masses_by_direction_mₑ": {"in the ab plane": 0.34, "along c": 0.4}, "electron_density_of_states_mass_mₑ": 1.2, "effective_density_of_conduction_states_at_300_K_per_cm3": 3.2e+19, "conduction_bottom_at": "L", "distance_to_the_next_conduction_band_eV": 0.2, "hole_mass_mₑ": 0.33, "hole_masses_by_direction_mₑ": {"in the ab plane": 1.1, "along c": 0.14}, "hole_density_of_states_mass_mₑ": 0.57, "effective_density_of_valence_states_at_300_K_per_cm3": 1.1e+19, "valence_top_at": "A", "distance_to_the_next_valence_band_eV": 0.73}, "structure": {"cell": {"a": 3.648, "c": 7.765}, "sites": [["Ge", "1a", 0, 0, 0], ["Si", "1a", 0, 0, 0.3059], ["As", "1b", "1/3", "2/3", 0.8506], ["P", "1c", "2/3", "1/3", 0.4272]], "relaxed_in": "r²SCAN+rVV10", "starting_structure": "a calculated one from the Alexandria database"}, "ground_state": {"method": "r²SCAN+rVV10", "program": "dft", "energy_above_hull_meV_per_atom": 53, "magnetic_order": "none"}, "notes_on_the_results": {"notes": ["The gap of these bands, 0.34 eV, is well under HSE06's with spin–orbit coupling, 0.71, so a light band's mass is probably too light.", "The remaining notes are on the crystal's structure and ground state.", "In r²SCAN+rVV10, a gap as narrow as this crystal's is often half the real one, or less."], "on_the_method": {"known_error": "These bands' gap is far from HSE06's, which our tests don't cover, and a light band's mass can then be off by a factor of two or more."}}, "run_times": {"this_property": ["r²SCAN+rVV10 single point with band energies, 6 runs (4 atoms, 243 k-points): from 8 s (bands at 173 k-points) to 17 s (bands at 320 k-points) on 4 vCPUs (AMD EPYC), summing to 70 s.", "BoltzTraP2, band interpolation and Boltzmann transport (4 atoms, 3 bands, 700 irreducible k-points): 57 s on 4 vCPUs (AMD EPYC).", "Together these used 8.5 vCPU-minutes."]}}